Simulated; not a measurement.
{"formula": "PdBe12", "space_group": "I4/mmm", "property": "orbital make-up of the electronic states", "method": {"name": "r²SCAN, with Löwdin's projections of the states", "program": "our DFT code", "known_error": "In our tests on 61 crystals, our DFT code and VASP agreed within 0.05 eV on a centre and 1 point on a share nine times in ten, but another choice of orbitals often changes a share by 10 to 60% of itself, and typically moves a centre by 0.1 eV, or by 0.3 for an early metal's d and 0.7 for a metal's p."}, "notes": ["Our DFT code projects the states on free atoms' orbitals, made orthogonal by Löwdin's method, and our own script averages over energy, so counts and shares are approximate.", "A shell's centre is the mean energy of the middle 80% of its filled states, over all its element's atoms, and its marks are the means around their 10% and 90% points. Its count includes its share of the bonds, so a formally empty shell has one too.", "Energies are from the Fermi level, and states are counted down to −12 eV. A shell may have gaps between its marks, so its centre is a mean and needn't be a level. Weight in a distant band can pull a mark far out, and the centre too.", "Densities of states are of both spins, and are converged to about 5%, except beside narrow peaks and in dips. Those at the Fermi level are averaged over about 0.1 eV, so beside a steep edge they take in its tail."], "caution": "Some of these results are doubtful; see the notes after them.", "structure": {"cell": {"a": 7.256, "c": 4.182}, "sites": [["Pd", "2a", 0, 0, 0], ["Be", "8f", 0.25, 0.25, 0.25], ["Be", "8i", 0.3489, 0, 0], ["Be", "8j", 0.2758, 0.5, 0]], "relaxed_in": "r²SCAN", "starting_structure": "a calculated one from the Materials Project"}, "values": {"filled_shells": {"Pd 4d": {"electrons_per_atom": 9.0, "centre_eV": -4.65, "lower_mark_eV": -6.3, "upper_mark_eV": -2.7}}, "states_at_the_fermi_level_per_eV_per_atom": 0.13, "mean_states_per_eV_per_atom_in_ranges_from_the_fermi_level": {"−1.5 to 0 eV": 0.12, "−0.3 to 0 eV": 0.13, "0 to 0.3 eV": 0.14, "0 to 1.5 eV": 0.23}, "shares_at_the_fermi_level_percent": {"Pd 4d": 10, "the rest": 90}, "states_at_the_fermi_level_per_eV_per_atom_of_its_element": {"Pd 4d": 0.16}}, "ground_state": {"method": "r²SCAN", "program": "our DFT code", "energy_above_hull_meV_per_atom": 88, "magnetic_order": "none"}, "notes_on_the_results": {"notes": ["Within 1.5 eV of the Fermi level the density of states, per eV and atom and averaged over about 0.1 eV, is highest (0.32) at +0.85 eV. Within 1.5 eV of the Fermi level it is lowest (0.085) at −1.35 eV.", "The rest of the states lies in shells that aren't named, such as most elements' outer s, or in no orbital, as between the atoms. At the Fermi level it is so large that the named shells are a poor description. Most metals' empty p shells aren't projected on, so their neighbours' counts and shares take in part of that weight."]}, "run_times": {"this_property": ["Our DFT code, r²SCAN single point with density of states (13 atoms, 10×10×10 k-mesh, 18×18×18 k-mesh for the density of states): 21 s on 16 vCPUs (AMD EPYC)."]}}